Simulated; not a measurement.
{"formula": "In4Se3S", "space_group": "Pmn2_1", "property": "band gap", "method": {"name": "HSE06, without phonons or spin–orbit coupling, but for the values that name the coupling", "program": "dft", "known_error": "In our tests on 150 semiconductors to which it gave 1 to 4 eV, HSE06 missed the measured gap by 0.3 eV on average, and was up to about 1 eV too narrow in ionic ones."}, "notes": ["Coordinates of k are in the reciprocal axes of the conventional cell."], "structure": {"cell": {"a": 8.095, "b": 9.687, "c": 6.522}, "sites": [["In", "2a", 0, 0.1158, 0], ["In", "2a", 0, 0.8678, 0.4914], ["In", "4b", 0.2222, 0.3385, 0.4427], ["Se", "2a", 0, 0.8589, 0.8934], ["Se", "4b", 0.2425, 0.2735, 0.892], ["S", "2a", 0, 0.1121, 0.3845]], "relaxed_in": "r²SCAN+rVV10", "starting_structure": "a calculated one from the Alexandria database"}, "values": {"band_gap_eV": 1.21, "gap_type": "indirect", "valence_top_at": "zone-boundary point k = (0, 0, 0.5)", "conduction_bottom_at": "zone-boundary point k = (0, 0.5, 0)", "least_direct_gap_eV": 1.71, "least_direct_gap_at": "zone-boundary point k = (0, 0.5, 0)", "band_gap_with_spin_orbit_eV": 1.2}, "ground_state": {"method": "r²SCAN+rVV10", "program": "dft", "energy_above_hull_meV_per_atom": 139, "band_gap_eV": 0.82, "magnetic_order": "none"}, "notes_on_the_results": {"notes": ["The gap with spin–orbit coupling is HSE06's, less the 0.01 eV that the coupling takes from the gap in r²SCAN on this structure."]}, "run_times": {"this_property": ["HSE06 single point with band energies (16 atoms, 36 k-points, bands at 6 k-points): 44 s on 32 vCPUs (AMD EPYC).", "r²SCAN single point, 2 runs (16 atoms): 22 s (24 k-points) and 51 s (72 k-points) on 4 vCPUs (AMD EPYC).", "r²SCAN single point with band energies (16 atoms, 54 k-points, bands at 73 k-points): 32 s on 16 vCPUs (AMD EPYC).", "r²SCAN single point with band energies (16 atoms, 54 k-points, bands at 8 k-points): 42 s on 4 vCPUs (AMD EPYC).", "r²SCAN+SOC single point with band energies (16 atoms, 36 k-points, with a search for the band edges over many further k-points): 2.7 min on 16 vCPUs (AMD EPYC).", "Together these used 83 vCPU-minutes.", "Of these, the runs added for a study of the band edges with spin–orbit coupling (methods run: r²SCAN, r²SCAN+SOC) used 59 vCPU-minutes.", "A calculation may also rest on runs that weren't added for it."]}}